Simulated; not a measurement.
{"formula": "Ca6TaO8", "space_group": "Fm-3m", "property": "a calculation that gave no result", "of": {"calculation": "the spins' linear response", "settings": {"transition": "Curie", "functional": "r2SCAN"}}, "method": {"name": "the spins' linear response, for the crystal as relaxed in r²SCAN", "program": "dft"}, "notes": ["The remaining notes are on the crystal's structure and ground state.", "Without a U, r²SCAN can turn an insulating oxide or halide with moments into a metal.", "r²SCAN can give a metal moments that are too large, or that the real one lacks, and can choose the wrong order."], "caution": "The crystal's structure or ground state is in some doubt; see the notes after the results.", "structure": {"cell": {"a": 9.482}, "sites": [["Ca", "24d", 0, 0.25, 0.25], ["Ta", "4a", 0, 0, 0], ["O", "8c", 0.25, 0.25, 0.25], ["O", "24e", 0.2162, 0, 0]], "relaxed_in": "r²SCAN", "starting_structure": "a calculated one from the Alexandria database"}, "ground_state": {"method": "r²SCAN", "program": "dft", "energy_above_hull_meV_per_atom": 77, "magnetic_order": "ferromagnetic", "kind_of_order_is_decided_in_this_method": false}, "notes_on_the_results": {"notes": ["The calculation in r²SCAN gave no ordering temperature. In this calculation the moments die, so there is nothing to couple.", "The remaining notes are on the crystal's structure and ground state.", "The magnetic order is undecided, since the lowest states are too close to rank with confidence.", "The ground state's Fermi level lies about 0.4 eV above a gap of about 4.5 eV, with 1 electron between them for every 15 atoms."]}, "run_times": {"this_calculation": ["r²SCAN single point (15 atoms, 4×4×4 k-mesh, spin-polarised, light settings): 9 s on 4 vCPUs (AMD EPYC)."]}}